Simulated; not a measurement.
{"reaction": "SiCl4 + H2S → SiCl3(SH) + HCl", "what": "Exchange of Cl in silicon tetrachloride with H2S, in the gas", "ligands": {"SH": "sulfanyl"}, "about": "Each species is calculated as one uncharged molecule in vacuum, in its lowest form found, whatever its form in a real solid, liquid or vapour. Molecules are chosen to fill series, and some have never been made.", "series": ["Exchange of Cl in MCl4 with H2S, in the gas", "Exchange of X in SiX4 with H2S, in the gas", "Exchange of Cl in SiCl4 with a co-reactant, in the gas"], "method": {"program": "The DFT code, in Gaussian basis sets, with all electrons and scalar relativity (X2C).", "structures": "Shapes, conformers and spins were searched with the learned potential OrbMol-v2. The lowest few of each spin were then relaxed in PBE0-D3(BJ), which also gave the harmonic vibrations. That used x2c-TZVPPall on C and H, and the energies' basis on other atoms.", "energies": "Single points on those structures, each with a search for lower electronic states, in x2c-TZVPPall (quadruple zeta from K on) with added diffuse functions, and with no counterpoise correction. Open shells are unrestricted, and so is a singlet where that lowers it. Each species has the spin that is lowest in ωB97M-V, which is the main method. ωB97M(2) is a double hybrid.", "CCSD(T)": "On restricted Hartree–Fock orbitals, in x2c-TZVPPall, plus MP2's change on going to x2c-QZVPPall with added diffuse functions. Hf to Hg instead have cc-pwCVTZ-PP and cc-pwCVQZ-PP, with core potentials. The valence is correlated, with any shells just under it, and the rest is frozen. It isn't extrapolated to a complete basis.", "thermal_terms": "An ideal gas at 1 bar, of rigid rotors with PBE0-D3(BJ)'s unscaled harmonic vibrations. The entropy of modes under about 100 cm⁻¹ is damped by Grimme's formula. Only one conformer counts, so entropies and free energies of floppy molecules are rough. All the methods share these terms, and the spin–orbit shift.", "charges_and_bond_orders": "Intrinsic charges and spin populations come from the DFT code's own form of intrinsic atomic orbitals, and bond orders are Wiberg–Mayer indices in similar orbitals.", "spin_orbit_coupling": "Only degenerate radicals' first-order lowering is counted, from their PBE0 orbitals, or for a free atom from the DFT code's built-in PBE atom."}, "check_against_measurements": "This reaction counts as unchecked, as the check had too few cases like it. On 30 measured exchange enthalpies (nearly all the mean, per ligand, of replacing all of a centre's halides, methyls or hydrides with HF or water), ωB97M-V is off by a mean of 5 kJ/mol (11%), and passes the marks that were set beforehand.", "check_of_the_search": "Of 139 random reactions that were searched again, with 2.5 times the effort and other random starts, 0 of 263 species and 2 of 32 saddles came out over 4 kJ/mol lower. The largest fall in a barrier was 41 kJ/mol (13%). The reaction enthalpies moved by a mean of 0.1 kJ/mol (0.04%). That leaves out 1 whose repeat hadn't ended.", "products_less_reactants": {"enthalpy_at_298_K_kJ_per_mol": {"ωB97M-V": 33.3, "PBE0-D3(BJ)": 28.1, "r²SCAN-D4": 31.8, "ωB97M(2)": 32.1, "CCSD(T)": 32.3}, "agreement": "The 5 values agree on its sign. They span 5 kJ/mol, or 16% of ωB97M-V's.", "its_parts_kJ_per_mol": {"ωB97M-V electronic energy": 33.3, "spin–orbit shift": 0.0, "PBE0-D3(BJ) zero-point energy": -0.8, "heating to 298 K": 0.8}, "PBE0-D3(BJ)_entropy_at_298_K_J_per_mol_K": 14, "ωB97M-V_Gibbs_energy_at_1_bar_kJ_per_mol": {"298 K": 29, "500 K": 26, "700 K": 23}, "D3(BJ)_dispersion's_part_of_PBE0's_value_kJ_per_mol": -2.2}, "barrier": {"path": "One step, in the reactant's spin, in which one molecule of the co-reactant binds to the centre, and passes a hydrogen to the leaving ligand's donor atom. No other mechanism was searched, and one may be faster. Any complex of the two reactants isn't calculated here. Where a Lewis acid meets a base such as NH3 or H2O, the barrier from their complex can be higher by 100 kJ/mol or more.", "search": "It's the lowest found in 16 tries with the learned potential OrbMol-v2, refined in PBE0-D3(BJ). It was followed downhill to both sides in PBE0-D3(BJ) too.", "check_against_measurements": "This kind of step is unchecked, as the check had no such case. A check on 9 measured activation energies (of β-hydride elimination from alkyls of B, Al and Ga, and of the decay of SiH4, Si2H6 and GeH4) missed its marks, as only 5 gave a saddle in PBE0. With ωB97M-V added for such saddles, 9 of the same cases give one, and ωB97M-V is off by a mean of 10 kJ/mol (6.3%), and most on Si2H6, whose saddle lies under its products. Its changes between like molecules are 83% off, and too few are clear for a verdict.", "from_the_separate_reactants_to_the_saddle_without_tunnelling": {"enthalpy_at_298_K_kJ_per_mol": {"ωB97M-V": 161.9, "PBE0-D3(BJ)": 137.9, "r²SCAN-D4": 139.9, "ωB97M(2)": 168.3, "CCSD(T)": 169.1}, "agreement": "The 5 values agree on its sign. They span 31 kJ/mol, or 19% of ωB97M-V's.", "its_parts_kJ_per_mol": {"ωB97M-V electronic energy": 165.4, "spin–orbit shift": 0.0, "PBE0-D3(BJ) zero-point energy": 0.0, "heating to 298 K": -3.5}, "PBE0-D3(BJ)_entropy_at_298_K_J_per_mol_K": -134, "ωB97M-V_Gibbs_energy_at_1_bar_kJ_per_mol": {"298 K": 202, "500 K": 230, "700 K": 258}, "D3(BJ)_dispersion's_part_of_PBE0's_value_kJ_per_mol": -14.2}, "saddle_in_PBE0-D3(BJ)": {"imaginary_wavenumber_cm⁻¹": 488, "breaking": [{"bond": "S–H", "length_Å": 1.485, "order": 0.65}, {"bond": "Si–Cl", "length_Å": 2.487, "order": 0.39}], "forming": [{"bond": "Cl–H", "length_Å": 1.722, "order": 0.3}, {"bond": "Si–S", "length_Å": 2.29, "order": 0.67}], "moving_hydrogen's_intrinsic_charge_e": 0.18, "centre's_intrinsic_charge_e": 1.04, "atoms_Å": "Si 0.000 0.000 0.000; Cl 0.486 -1.335 -1.451; Cl 0.873 1.725 -0.822; Cl -0.717 -1.915 1.417; Cl -1.899 0.713 0.192; S 1.427 0.103 1.788; H 0.508 -0.989 2.197; H 0.734 1.110 2.352"}}, "rates": {"method": "Transition-state theory for this one path, with no tunnelling or recrossing, for a free precursor molecule in 100 Pa of the co-reactant. It's capped where the step or its reverse would outrun the collisions of hard spheres 5 Å across. Where the two bind by over about 90 kJ/mol, most of the precursor can be held as their complex, and reacts more slowly than this. It's the forward rate alone, in the high-pressure limit, so a small molecule at a reactor's pressure can be far slower, and a surface far faster. The rates aren't checked against measurements, and an error of 10 kJ/mol changes one 8-fold at 300 °C. The methods share their entropies, whose error can be tenfold too, and isn't in the spread.", "200 °C": {"log10_of_the_rate_per_s": {"ωB97M-V": -15.0, "PBE0-D3(BJ)": -12.3, "r²SCAN-D4": -12.6, "ωB97M(2)": -15.7, "CCSD(T)": -15.8}, "spread_across_methods_in_powers_of_ten": 3.4, "in_ωB97M-V": {"set_by": "the saddle", "ΔH_kJ_per_mol": 163, "log10_of_the_prefactor_of_exp(−ΔH/RT)_per_s": 3.0}}, "300 °C": {"log10_of_the_rate_per_s": {"ωB97M-V": -11.8, "PBE0-D3(BJ)": -9.6, "r²SCAN-D4": -9.8, "ωB97M(2)": -12.4, "CCSD(T)": -12.5}, "spread_across_methods_in_powers_of_ten": 2.8, "in_ωB97M-V": {"set_by": "the saddle", "ΔH_kJ_per_mol": 164, "log10_of_the_prefactor_of_exp(−ΔH/RT)_per_s": 3.1}}, "400 °C": {"log10_of_the_rate_per_s": {"ωB97M-V": -9.6, "PBE0-D3(BJ)": -7.7, "r²SCAN-D4": -7.9, "ωB97M(2)": -10.1, "CCSD(T)": -10.1}, "spread_across_methods_in_powers_of_ten": 2.4, "in_ωB97M-V": {"set_by": "the saddle", "ΔH_kJ_per_mol": 165, "log10_of_the_prefactor_of_exp(−ΔH/RT)_per_s": 3.2}}}, "species": [{"species": "SiCl4", "name": "silicon tetrachloride", "formula": "Cl4Si", "spin": "singlet", "starts_relaxed": {"by the learned potential": 16, "by DFT, until clearly higher": 3}, "in_PBE0-D3(BJ)": {"bonds_to_the_centre": [{"ligand": "Cl", "count": 4, "distances_Å": {"Si–Cl": 2.022}, "bond_order": 0.91, "relaxed_force_constant_N_per_m": 307, "ligand's_intrinsic_charge_e": -0.28}], "angles_degrees": {"Cl–Si–Cl": [109, 110]}, "centre's_charge_e": {"intrinsic": 1.13, "Bader": 2.96}, "dipole_moment_D": 0.0, "highest_filled_level_eV": -9.56, "orbital_gap_eV": 8.68, "zero_point_energy_kJ_per_mol": 19.2, "entropy_at_298_K_J_per_mol_K": 332, "strongest_harmonic_infrared_bands_[cm⁻¹,km/mol]": [[216, 16], [619, 517]], "atoms_Å": "Si 0.000 0.000 0.000; Cl 1.470 -1.113 -0.829; Cl 0.622 1.916 0.169; Cl -0.445 -0.730 1.832; Cl -1.647 -0.074 -1.170"}}, {"species": "H2S", "name": "hydrogen sulfide", "formula": "H2S", "smiles": "S", "spin": "singlet"}, {"species": "SiCl3(SH)", "name": "trichloro(sulfanyl)silane", "formula": "HCl3SSi", "spin": "singlet", "starts_relaxed": {"by the learned potential": 24, "by DFT, until clearly higher": 3}, "in_PBE0-D3(BJ)": {"bonds_to_the_centre": [{"ligand": "Cl", "count": 3, "distances_Å": {"Si–Cl": 2.028}, "bond_order": 0.9, "relaxed_force_constant_N_per_m": 301, "ligand's_intrinsic_charge_e": -0.29}, {"ligand": "SH", "count": 1, "distances_Å": {"Si–S": 2.105}, "bond_order": 0.98, "relaxed_force_constant_N_per_m": 265, "ligand's_intrinsic_charge_e": -0.17}], "angles_degrees": {"Cl–Si–Cl": [107, 110], "Cl–Si–S": [106, 112]}, "centre's_charge_e": {"intrinsic": 1.05, "Bader": 2.88}, "dipole_moment_D": 1.06, "highest_filled_level_eV": -8.22, "orbital_gap_eV": 7.41, "zero_point_energy_kJ_per_mol": 40.4, "entropy_at_298_K_J_per_mol_K": 365, "strongest_harmonic_infrared_bands_[cm⁻¹,km/mol]": [[201, 5], [213, 24], [598, 445], [774, 20], [2696, 5]], "atoms_Å": "Si 0.000 0.000 0.000; Cl 0.615 -1.781 -0.751; Cl -0.636 1.195 -1.517; Cl 1.569 0.941 0.887; S -1.540 -0.442 1.365; H -1.731 0.853 1.672"}}, {"species": "HCl", "name": "hydrogen chloride", "formula": "HCl", "smiles": "Cl", "spin": "singlet"}], "run_times": ["search over shapes, conformers and spins, with the learned potential OrbMol-v2, 4 runs (2 to 6 atoms): 9 to 23 s each on 4 vCPUs (AMD EPYC, Intel Xeon).", "PBE0-D3(BJ) relaxations and vibrations, in the DFT code, 4 runs (2 to 6 atoms): 4 to 258 s each on 4 vCPUs (AMD EPYC).", "single points in four functionals, with PBE0's charges and bond orders, in the DFT code, 5 runs (2 to 8 atoms): 8 to 80 s each on 4 vCPUs (AMD EPYC).", "CCSD(T) in a triple-zeta basis, and MP2 in a quadruple-zeta one, in the DFT code, 2 runs (5 to 6 atoms): 15 to 31 s each on 8 vCPUs (AMD EPYC).", "CCSD(T) in a triple-zeta basis, and MP2 in a quadruple-zeta one, in the DFT code, 2 runs (2 to 3 atoms): 3 to 7 s each on 4 vCPUs (AMD EPYC).", "search for the saddle point, with the learned potential OrbMol-v2 (8 atoms): 129 s on 4 vCPUs (AMD EPYC).", "PBE0-D3(BJ) saddle search and vibrations, in the DFT code (8 atoms): 537 s on 4 vCPUs (AMD EPYC).", "CCSD(T) in a triple-zeta basis, and MP2 in a quadruple-zeta one, in the DFT code (8 atoms): 39 s on 16 vCPUs (AMD EPYC)."]}